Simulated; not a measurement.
{"material": "amorphous Ba₀.₆Ta₀.₄O₁.₆ on monolayer MoSe₂", "family": "amorphous insulators on monolayer channels", "design": {"channel": "MoSe2", "host": "Ba", "guest": "Ta", "share": 0.4, "nitrogen": 0}, "what": "one periodic stack of amorphous Ba₀.₆Ta₀.₄O₁.₆ and monolayer MoSe₂, with two interfaces", "formula": "Ba27Mo12Ta18H8O76Se24", "method": "A stack is periodic, with one perfect trigonal prismatic sheet of 12 formula units between the two faces of a film of the insulator. The film was melted and quenched alone by the learned potential PET-MAD, with every mass set to 25 u, and four hydrogens on each face, which extra anions balance (two H₂O in an oxide). Restraints kept it within 21 Å, the anions apart, and each hydrogen on an anion near its face. That potential, with D3's dispersion, laid the sheet on the film and set the stack's height. Then r²SCAN+rVV10 relaxed its atoms for up to about eight steps at Γ, and r²SCAN at one other k-point lined up the sheet and the film's middle by the potentials at their atoms. The insulator's edges are medians over 6 cells of the glass alone, which PET-MAD quenched and r²SCAN relaxed. They are from PBE0 with 1/ε∞ of exact exchange, in one snapshot of PET-MAD's zero-point and 300 K vibrations. The sheet is cut from the 2H crystal, as r²SCAN+rVV10 relaxes that. Its edges are the free sheet's in HSE06, each moved as spin–orbit coupling moves r²SCAN's. The code is our DFT code, but for the crystal, the spin–orbit shifts and the glass's ε∞, which are VASP's.", "check_against_measurements": {"summary": "This method failed its check, against 20 barriers for holes by photoemission on MoS₂ and WS₂ of one or more layers. A change of insulator was 1.31 eV off (root mean square), where 0.5 was allowed and predicting no change gives 1.28. The values were 1.0 eV off, and the worst, one each of TiO₂ and ZnO, 2.5 eV. Three changes of channel on silica were 0.95 eV off, against 0.57. Six conduction edges by internal photoemission were from 0.4 eV too low to 1.4 eV too high. These figures are from before hydrogen was tethered to the anions in the melt. The channel's gap, which the barrier for electrons subtracts, is unchecked, as are the density, the permittivity and the bonds.", "properties": {}}, "caveats": ["The barriers rest on the dipoles of the film's faces, which the potential and the assumed amount of hydrogen set, and the standard errors leave that out. The potential feels no long-range field, and nothing keeps a film unpolarised. So a stack's barriers are for the film's middle, between faces whose own can differ by 2 eV. An insulator that is grown on a sheet may meet it quite differently, and its screening of the sheet's gap isn't included.", "A stack has a gap if r²SCAN gives it over 0.3 eV at its one k-point. The others are averaged in, and the mean is unsound if they are the majority.", "By our own rule, a cell is partly crystallised if its cations' strongest Bragg peak is over half a perfect crystal's. Glassy ones have 0.15 to 0.4 of it, and some lie between.", "The hybrid's gaps of these glasses can miss those of real films by about 2 eV either way. Silica's is 9.9 eV against a measured 8.9 (Afanas'ev and Stesmans, 2000).", "The quick quench leaves defects in some films, such as molecules of water, or silicon with under four anions."], "this_stack": {"electron_barrier_ev": 3.319, "hole_barrier_ev": 0.791, "r2scan_gap_at_one_k_point_ev": 0.974}, "mean_of_all_stacks": {"electron_barrier_ev": 3.203, "hole_barrier_ev": 0.907, "percent_with_a_gap": 100.0}, "partly_crystallised": false, "strongest_bragg_peak_of_the_cations": 0.344, "closest_pair_across_without_hydrogen": {"atoms": "Se–O", "angstrom": 3.03}, "hydrogens_on_no_anion": 0, "oxygens_with_two_or_more_hydrogens": 1, "quench_ps": 14.7, "structure_from_learned_potential": {"lattice_angstrom": [[11.46, 0.0, 0.0], [-5.73, 9.924, 0.0], [0.0, 0.0, 28.199]], "sites_fractional": [["Mo", 0.1922, 0.6509, 0.0588], ["Se", 0.8581, 0.3178, 0.9996], ["Se", 0.8584, 0.3169, 0.1175], ["Mo", 0.3591, 0.9853, 0.0597], ["Se", 0.0257, 0.6517, 0.0006], ["Se", 0.0245, 0.65, 0.1171], ["Mo", 0.1929, 0.1508, 0.0594], ["Se", 0.8595, 0.8153, 0.0025], ["Se", 0.8599, 0.8188, 0.1182], ["Mo", 0.3614, 0.4853, 0.0587], ["Se", 0.0265, 0.1508, 0.0005], ["Se", 0.0256, 0.1523, 0.1178], ["Mo", 0.5261, 0.8163, 0.0593], ["Se", 0.1923, 0.4843, 0.0004], ["Se", 0.1919, 0.4814, 0.1161], ["Mo", 0.5257, 0.3179, 0.0595], ["Se", 0.1937, 0.9843, 0.0011], ["Se", 0.1932, 0.9857, 0.1187], ["Mo", 0.691, 0.6497, 0.0604], ["Se", 0.3596, 0.3177, 0.0003], ["Se", 0.3588, 0.3187, 0.1177], ["Mo", 0.8599, 0.9852, 0.0595], ["Se", 0.5284, 0.6519, 0.0006], ["Se", 0.5247, 0.6507, 0.1186], ["Mo", 0.6927, 0.1521, 0.0589], ["Se", 0.3594, 0.818, 0.0006], ["Se", 0.3597, 0.8178, 0.1175], ["Mo", 0.8582, 0.4831, 0.059], ["Se", 0.5252, 0.1513, 0.0007], ["Se", 0.5268, 0.1516, 0.1181], ["Mo", 0.0284, 0.8192, 0.0599], ["Se", 0.6919, 0.4848, 0.001], ["Se", 0.6925, 0.4835, 0.1183], ["Mo", 0.0235, 0.3164, 0.0586], ["Se", 0.6922, 0.9839, 0.0007], ["Se", 0.6923, 0.9847, 0.1174], ["Ba", 0.4542, 0.006, 0.2598], ["Ta", 0.8148, 0.1337, 0.8062], ["O", 0.2253, 0.6924, 0.7652], ["Ta", 0.1547, 0.6639, 0.3373], ["Ba", 0.1789, 0.6257, 0.2175], ["Ba", 0.5628, 0.4215, 0.2475], ["O", 0.5935, 0.4333, 0.3435], ["O", 0.7622, 0.3705, 0.2606], ["O", 0.0035, 0.2989, 0.7695], ["O", 0.3406, 0.2667, 0.7279], ["O", 0.9916, 0.8943, 0.4147], ["Ta", 0.663, 0.8688, 0.7068], ["O", 0.41, 0.7712, 0.4806], ["O", 0.4119, 0.9956, 0.8862], ["O", 0.4925, 0.2708, 0.4281], ["Ta", 0.8206, 0.4558, 0.8278], ["Ta", 0.1025, 0.7336, 0.7974], ["O", 0.3061, 0.3138, 0.3531], ["Ta", 0.154, 0.0274, 0.4371], ["Ta", 0.0085, 0.7539, 0.6779], ["O", 0.654, 0.8945, 0.4304], ["O", 0.8613, 0.9289, 0.3245], ["O", 0.693, 0.8548, 0.5305], ["O", 0.9938, 0.5225, 0.7879], ["O", 0.1968, 0.7764, 0.8545], ["Ta", 0.3008, 0.6387, 0.5426], ["Ba", 0.6455, 0.032, 0.5783], ["O", 0.1756, 0.4724, 0.7042], ["O", 0.0043, 0.3571, 0.2202], ["Ba", 0.8082, 0.3992, 0.3585], ["Ba", 0.1239, 0.1427, 0.7779], ["Ba", 0.936, 0.4862, 0.5708], ["O", 0.4858, 0.1565, 0.3312], ["Ta", 0.2504, 0.9914, 0.8587], ["O", 0.5811, 0.1506, 0.5052], ["O", 0.2242, 0.5651, 0.3008], ["Ta", 0.5764, 0.7685, 0.4799], ["O", 0.4065, 0.603, 0.9], ["Ba", 0.638, 0.6699, 0.5982], ["O", 0.8067, 0.441, 0.4753], ["O", 0.0806, 0.0455, 0.5845], ["O", 0.2835, 0.4843, 0.8008], ["O", 0.9489, 0.1496, 0.8452], ["O", 0.365, 0.4751, 0.249], ["O", 0.924, 0.4664, 0.8842], ["O", 0.1899, 0.8625, 0.6659], ["O", 0.6753, 0.9982, 0.8394], ["Ba", 0.7861, 0.9083, 0.2422], ["Ba", 0.4638, 0.4411, 0.859], ["Ba", 0.4586, 0.9871, 0.4222], ["Ba", 0.3936, 0.0877, 0.7123], ["O", 0.974, 0.5871, 0.6596], ["Ta", 0.4435, 0.271, 0.3655], ["O", 0.6398, 0.3295, 0.6896], ["O", 0.4558, 0.6047, 0.531], ["O", 0.7403, 0.194, 0.4171], ["O", 0.7952, 0.0442, 0.7468], ["Ba", 0.2599, 0.9464, 0.5687], ["O", 0.1835, 0.5065, 0.4939], ["O", 0.224, 0.9523, 0.4789], ["O", 0.6701, 0.3932, 0.8756], ["Ba", 0.862, 0.3003, 0.6907], ["O", 0.2143, 0.7948, 0.2843], ["O", 0.3777, 0.1704, 0.227], ["Ba", 0.7016, 0.7009, 0.3659], ["Ba", 0.5495, 0.4857, 0.7215], ["Ba", 0.5614, 0.429, 0.4979], ["O", 0.4499, 0.7754, 0.2456], ["O", 0.4996, 0.4176, 0.6335], ["O", 0.1619, 0.697, 0.5435], ["Ba", 0.1512, 0.2916, 0.2819], ["Ba", 0.2495, 0.3242, 0.6537], ["Ta", 0.9679, 0.0183, 0.6354], ["O", 0.054, 0.0455, 0.2417], ["O", 0.2617, 0.072, 0.3836], ["O", 0.3213, 0.1708, 0.8451], ["O", 0.8635, 0.2325, 0.5171], ["Ta", 0.8415, 0.2647, 0.2521], ["Ba", 0.8774, 0.072, 0.3923], ["O", 0.0747, 0.0559, 0.6872], ["O", 0.9387, 0.628, 0.2386], ["Ta", 0.8059, 0.7306, 0.8012], ["O", 0.7697, 0.2793, 0.8041], ["O", 0.9066, 0.8055, 0.6401], ["O", 0.535, 0.9201, 0.7114], ["O", 0.7629, 0.9347, 0.6493], ["O", 0.8912, 0.2409, 0.3121], ["O", 0.5862, 0.6261, 0.4495], ["Ba", 0.287, 0.494, 0.4095], ["O", 0.7175, 0.0953, 0.2296], ["O", 0.9731, 0.1836, 0.6271], ["O", 0.9752, 0.7442, 0.7443], ["O", 0.9806, 0.6494, 0.332], ["O", 0.9311, 0.9045, 0.8128], ["O", 0.1105, 0.9578, 0.8961], ["Ta", 0.1435, 0.4791, 0.7676], ["Ba", 0.3143, 0.7095, 0.6653], ["O", 0.4612, 0.6632, 0.3494], ["O", 0.1301, 0.1697, 0.4574], ["Ta", 0.6047, 0.3239, 0.6238], ["O", 0.2503, 0.7871, 0.3848], ["O", 0.7464, 0.2764, 0.6129], ["Ba", 0.0865, 0.6667, 0.4566], ["O", 0.6996, 0.4666, 0.576], ["O", 0.2263, 0.5106, 0.5926], ["Ba", 0.0922, 0.2675, 0.5352], ["O", 0.7169, 0.5134, 0.7909], ["O", 0.4597, 0.1482, 0.6144], ["O", 0.4093, 0.8011, 0.583], ["O", 0.0744, 0.5135, 0.3832], ["O", 0.93, 0.6689, 0.8338], ["O", 0.6206, 0.6688, 0.2744], ["O", 0.7094, 0.761, 0.7504], ["O", 0.1981, 0.9338, 0.7914], ["Ta", 0.7477, 0.2564, 0.478], ["Ba", 0.4361, 0.7825, 0.8422], ["Ta", 0.4435, 0.6391, 0.2832], ["O", 0.5407, 0.6999, 0.6796], ["Ba", 0.0845, 0.9206, 0.3163], ["O", 0.6905, 0.7046, 0.8498], ["Ba", 0.8684, 0.9436, 0.8947], ["H", 0.8714, 0.5312, 0.2399], ["H", 0.957, 0.6451, 0.2733], ["H", 0.124, 0.0624, 0.2192], ["H", 0.341, 0.1603, 0.1956], ["H", 0.9973, 0.552, 0.8943], ["H", 0.3309, 0.5712, 0.9212], ["H", 0.7017, 0.3862, 0.9066], ["H", 0.4943, 0.0811, 0.8876]]}, "structure_after_r2scan": {"lattice_angstrom": [[11.46, 0.0, 0.0], [-5.73, 9.924, 0.0], [0.0, 0.0, 28.199]], "sites_fractional": [["Mo", 0.2034, 0.624, 0.058], ["Se", 0.8686, 0.2902, 0.9988], ["Se", 0.8685, 0.2898, 0.1175], ["Mo", 0.3705, 0.958, 0.0593], ["Se", 0.0366, 0.6246, 0.9993], ["Se", 0.0349, 0.6234, 0.1162], ["Mo", 0.2036, 0.1239, 0.0587], ["Se", 0.8701, 0.7894, 0.0001], ["Se", 0.8705, 0.7919, 0.118], ["Mo", 0.3712, 0.4579, 0.0581], ["Se", 0.0379, 0.125, 0.9998], ["Se", 0.036, 0.125, 0.1175], ["Mo", 0.5362, 0.7886, 0.0584], ["Se", 0.203, 0.457, 0.9993], ["Se", 0.2032, 0.4554, 0.1164], ["Mo", 0.536, 0.29, 0.059], ["Se", 0.2054, 0.9577, 0.0], ["Se", 0.2034, 0.9579, 0.1183], ["Mo", 0.703, 0.6242, 0.0592], ["Se", 0.3704, 0.2902, 0.9993], ["Se", 0.3698, 0.2914, 0.1177], ["Mo", 0.8702, 0.9575, 0.0585], ["Se", 0.538, 0.6237, 0.9992], ["Se", 0.5361, 0.6233, 0.1182], ["Mo", 0.7028, 0.1247, 0.0586], ["Se", 0.3703, 0.7916, 0.9995], ["Se", 0.3709, 0.7904, 0.1173], ["Mo", 0.8693, 0.4559, 0.0582], ["Se", 0.5359, 0.1241, 0.9999], ["Se", 0.5374, 0.1246, 0.1184], ["Mo", 0.0378, 0.7921, 0.0586], ["Se", 0.7024, 0.457, 0.0001], ["Se", 0.7034, 0.4567, 0.1179], ["Mo", 0.0346, 0.2904, 0.0583], ["Se", 0.7015, 0.9569, 0.0001], ["Se", 0.703, 0.9571, 0.1173], ["Ba", 0.4506, 0.9987, 0.2702], ["Ta", 0.8116, 0.1502, 0.8075], ["O", 0.2198, 0.7128, 0.7676], ["Ta", 0.1628, 0.6654, 0.3354], ["Ba", 0.1861, 0.6119, 0.2164], ["Ba", 0.5449, 0.4041, 0.251], ["O", 0.6145, 0.4326, 0.3621], ["O", 0.7561, 0.3606, 0.2592], ["O", 0.0007, 0.3181, 0.7718], ["O", 0.3406, 0.2949, 0.7333], ["O", 0.0187, 0.921, 0.4151], ["Ta", 0.665, 0.8873, 0.7062], ["O", 0.4034, 0.7783, 0.4806], ["O", 0.4108, 0.0203, 0.8876], ["O", 0.404, 0.2599, 0.431], ["Ta", 0.8144, 0.4716, 0.8302], ["Ta", 0.0975, 0.7533, 0.8004], ["O", 0.3546, 0.3443, 0.3292], ["Ta", 0.1842, 0.0676, 0.4304], ["Ta", 0.0048, 0.7661, 0.6791], ["O", 0.6473, 0.8885, 0.4308], ["O", 0.8496, 0.916, 0.3258], ["O", 0.6859, 0.8619, 0.5314], ["O", 0.9922, 0.5409, 0.7936], ["O", 0.1921, 0.7963, 0.8578], ["Ta", 0.2926, 0.6504, 0.5433], ["Ba", 0.6417, 0.0425, 0.5782], ["O", 0.1732, 0.4961, 0.707], ["O", 0.9998, 0.349, 0.2153], ["Ba", 0.8213, 0.3953, 0.3566], ["Ba", 0.1147, 0.155, 0.7778], ["Ba", 0.9375, 0.4962, 0.5709], ["O", 0.5081, 0.1605, 0.343], ["Ta", 0.2448, 0.0109, 0.8621], ["O", 0.592, 0.1735, 0.4997], ["O", 0.2226, 0.5558, 0.2994], ["Ta", 0.5665, 0.7683, 0.4822], ["O", 0.4008, 0.6164, 0.904], ["Ba", 0.6393, 0.678, 0.5972], ["O", 0.818, 0.4497, 0.4731], ["O", 0.0723, 0.0492, 0.5824], ["O", 0.2801, 0.5133, 0.8055], ["O", 0.9441, 0.1632, 0.8469], ["O", 0.3543, 0.4812, 0.2391], ["O", 0.9105, 0.4835, 0.8892], ["O", 0.1848, 0.8713, 0.6646], ["O", 0.6695, 0.0151, 0.8402], ["Ba", 0.757, 0.89, 0.2464], ["Ba", 0.4545, 0.4561, 0.8544], ["Ba", 0.4733, 0.9897, 0.4218], ["Ba", 0.3755, 0.1055, 0.7092], ["O", 0.9615, 0.5961, 0.6614], ["Ta", 0.4438, 0.2741, 0.3654], ["O", 0.6295, 0.3339, 0.6892], ["O", 0.447, 0.616, 0.5345], ["O", 0.7592, 0.1982, 0.4181], ["O", 0.7975, 0.0602, 0.7489], ["Ba", 0.254, 0.9568, 0.5643], ["O", 0.1807, 0.5147, 0.4951], ["O", 0.2516, 0.9865, 0.4717], ["O", 0.6573, 0.405, 0.8755], ["Ba", 0.8573, 0.3149, 0.6917], ["O", 0.2144, 0.7855, 0.2788], ["O", 0.3578, 0.155, 0.2382], ["Ba", 0.6883, 0.6932, 0.37], ["Ba", 0.556, 0.5029, 0.7197], ["Ba", 0.5689, 0.4236, 0.4937], ["O", 0.4698, 0.78, 0.2549], ["O", 0.4949, 0.4253, 0.6334], ["O", 0.154, 0.7096, 0.5404], ["Ba", 0.1516, 0.2732, 0.2719], ["Ba", 0.248, 0.3533, 0.6568], ["Ta", 0.9745, 0.0352, 0.6362], ["O", 0.0265, 0.017, 0.2353], ["O", 0.2485, 0.0918, 0.3672], ["O", 0.3087, 0.1888, 0.8484], ["O", 0.8685, 0.2397, 0.5222], ["Ta", 0.8373, 0.2567, 0.2482], ["Ba", 0.8799, 0.0614, 0.3945], ["O", 0.0915, 0.0731, 0.6858], ["O", 0.9405, 0.6146, 0.2345], ["Ta", 0.8004, 0.7462, 0.8024], ["O", 0.7666, 0.2964, 0.8065], ["O", 0.9016, 0.8198, 0.6434], ["O", 0.538, 0.9395, 0.7104], ["O", 0.77, 0.9605, 0.6504], ["O", 0.8922, 0.23, 0.3068], ["O", 0.5745, 0.6225, 0.4536], ["Ba", 0.2806, 0.479, 0.4144], ["O", 0.7089, 0.0894, 0.2255], ["O", 0.9888, 0.2048, 0.6296], ["O", 0.9757, 0.7615, 0.746], ["O", 0.9872, 0.6443, 0.3296], ["O", 0.9304, 0.9184, 0.8151], ["O", 0.1073, 0.975, 0.9018], ["Ta", 0.1389, 0.5, 0.7704], ["Ba", 0.3163, 0.7305, 0.6661], ["O", 0.4475, 0.6478, 0.3525], ["O", 0.1307, 0.1926, 0.4504], ["Ta", 0.6003, 0.3322, 0.6226], ["O", 0.2602, 0.8054, 0.3777], ["O", 0.743, 0.2856, 0.6138], ["Ba", 0.098, 0.6935, 0.4524], ["O", 0.6957, 0.4743, 0.575], ["O", 0.2145, 0.528, 0.5946], ["Ba", 0.1008, 0.2779, 0.5347], ["O", 0.7151, 0.5318, 0.7919], ["O", 0.4562, 0.1587, 0.6106], ["O", 0.3997, 0.817, 0.582], ["O", 0.0922, 0.5263, 0.3847], ["O", 0.9235, 0.6848, 0.8362], ["O", 0.6072, 0.6406, 0.2798], ["O", 0.7112, 0.7792, 0.7504], ["O", 0.1943, 0.9545, 0.7949], ["Ta", 0.7659, 0.2676, 0.4777], ["Ba", 0.4301, 0.7982, 0.8435], ["Ta", 0.4327, 0.623, 0.286], ["O", 0.545, 0.7189, 0.6785], ["Ba", 0.0682, 0.9049, 0.3139], ["O", 0.6831, 0.7223, 0.8502], ["Ba", 0.8661, 0.9571, 0.8957], ["H", 0.8668, 0.5208, 0.2366], ["H", 0.9613, 0.6338, 0.2687], ["H", 0.07, 0.0045, 0.2081], ["H", 0.2902, 0.1194, 0.2138], ["H", 0.9882, 0.5688, 0.8971], ["H", 0.3065, 0.5696, 0.9124], ["H", 0.6857, 0.3975, 0.9071], ["H", 0.4925, 0.1067, 0.8873]]}, "definitions": "The barrier for holes is the channel's valence edge less the insulator's, and that for electrons is the insulator's conduction edge less the channel's. By our own rule, the glass's valence edge passes over one filled level for every 20 anions, which in oxides usually puts it 0.2 to 0.7 eV under the highest, and with nitrogen can put it further. Its conduction edge passes over up to as many empty levels that are spread over fewer than ten atoms.", "run_times": ["r²SCAN and HSE06 on the channel in our DFT code, 2 runs (3 to 12 atoms): 10 to 58 s each on 16 vCPUs (AMD EPYC).", "melt, quench and vibrations of the glass with PET-MAD, 6 runs (91 atoms): 1,327 to 1,896 s each on 4 vCPUs (AMD EPYC).", "r²SCAN relaxation of the glass in our DFT code, 6 runs (91 atoms): 195 to 1,430 s each on 16 vCPUs (AMD EPYC, Intel Xeon).", "levels of the glass in our DFT code, once with HSE06 and twice with dielectric-dependent PBE0, 6 runs (91 atoms): 225 to 419 s each on 16 vCPUs (AMD EPYC).", "melt and quench of the film with PET-MAD, 16 runs (129 atoms): 1,557 to 2,532 s each on 4 vCPUs (AMD EPYC).", "relaxation of the sheet on the film with PET-MAD and D3, 16 runs (165 atoms): 388 to 920 s each on 4 vCPUs (AMD EPYC).", "r²SCAN+rVV10 relaxation of the stack in our DFT code, 16 runs (165 atoms): 110 to 252 s each on 16 vCPUs (AMD EPYC, Intel Xeon)."]}